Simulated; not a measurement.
{"formula": "YNiSn", "space_group": "Pnma", "property": "Bader charges", "method": {"name": "r²SCAN, with Bader's analysis of the density", "program": "our DFT code", "known_error": "In our tests on over 100 crystals, our DFT code's and VASP's mean charges of an element differed by 0.01 e in the median, and by about 0.3 e at most, in perchlorates, where our DFT code's match a calculation with all the electrons."}, "notes": ["A Bader charge is not an oxidation state: in a salt it's usually smaller, and in an alloy it also counts how the atoms share the space.", "Our own script averages the atoms' charges, and gives any maximum of the density on a bond between two like atoms of a non-metal or metalloid to those atoms.", "Electrons between the atoms, as in an electride, count as an atom's unless the density has a maximum there.", "The values leave out spin–orbit coupling."], "caution": "The crystal's structure or ground state is in some doubt; see the notes after the results.", "values": {"mean_charges_e": {"Y": 1.64, "Ni": -0.88, "Sn": -0.76}, "mean_basin_volumes_Å3": {"Y": 15.9, "Ni": 18.8, "Sn": 26.0}}, "structure": {"cell": {"a": 7.145, "b": 4.448, "c": 7.646}, "sites": [["Y", "4c", 0.0132, 0.25, 0.2029], ["Ni", "4c", 0.302, 0.25, 0.915], ["Sn", "4c", 0.1904, 0.25, 0.5871]], "relaxed_in": "r²SCAN", "starting_structure": "a measured one from the Crystallography Open Database"}, "ground_state": {"method": "r²SCAN", "program": "our DFT code", "energy_above_hull_meV_per_atom": 0, "magnetic_order": "none"}, "notes_on_the_results": {"notes": ["The remaining notes are on the crystal's structure and ground state.", "Learned potentials relaxed some other structures of this formula and put them higher, and DFT didn't calculate them, so one may still be lower."]}, "run_times": {"this_property": ["Our DFT code, r²SCAN single point with Bader charges (12 atoms, 400 k-points): 13 s on 16 vCPUs (AMD EPYC)."]}}